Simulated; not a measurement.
{"formula": "Rb5Tl3O", "space_group": "Cmcm", "property": "band gap under pressure", "method": {"name": "r²SCAN, from cells of slightly less and more volume with the shape and atoms relaxed, at 0 K", "program": "dft", "known_error": "In our tests of r²SCAN on nine mostly stiff crystals without moments, the gap's dE/d ln V was on average 1.0 eV from the measured one and its dE/dP 7 meV per GPa, though a soft crystal's error per GPa can be many times that."}, "notes": ["The slopes leave out spin–orbit coupling, which can change them."], "caution": "Some of these results are doubtful; see the notes after them.", "structure": {"cell": {"a": 8.717, "b": 34.181, "c": 9.144}, "sites": [["Rb", "8f", 0, 0.0514, 0.0351], ["Rb", "8f", 0, 0.1797, 0.0371], ["Rb", "8g", 0.1994, 0.4932, 0.25], ["Rb", "8g", 0.223, 0.7658, 0.25], ["Rb", "8g", 0.2401, 0.3717, 0.25], ["Tl", "8f", 0, 0.3177, 0.564], ["Tl", "8f", 0, 0.4215, 0.5468], ["Tl", "8g", 0.204, 0.626, 0.25], ["O", "4c", 0, 0.8241, 0.25], ["O", "4c", 0, 0.9902, 0.25]], "relaxed_in": "r²SCAN", "starting_structure": "a measured one from the Crystallography Open Database"}, "values": {"gap_slope_with_pressure_meV_per_GPa": 77.3, "gap_slope_with_log_volume_eV": -0.79, "least_direct_gap_slope_with_log_volume_eV": -1.12, "hydrostatic_bulk_modulus_GPa": 10.3}, "ground_state": {"method": "r²SCAN", "program": "dft", "energy_above_hull_meV_per_atom": 0, "band_gap_eV": 0.25, "band_gap_with_spin_orbit_eV": 0.28, "magnetic_order": "none"}, "notes_on_the_results": {"notes": ["With 1% less and more volume (steps of 0.01 in ln V), and the shape and atoms relaxed, the pressure changes by +0.11 and −0.10 GPa, which is a bulk modulus of 10.3 GPa. Each 1% of volume changes a by 0.18%, b by 0.56% and c by 0.26%.", "The r²SCAN gap changes by +8 meV when squeezed and by −8 meV when stretched, so dE/d ln V is −0.79 eV and dE/dP is 77.3 meV per GPa.", "The least direct gap changes by +11 meV when squeezed and by −11 meV when stretched, so its dE/d ln V is −1.12 eV and its dE/dP is 108.6 meV per GPa.", "Its elastic constants didn't settle whether the structure is mechanically stable, and these results are for it with its symmetry kept.", "A slope of under 1 eV in the volume is within the method's error, so even its sign is unsure.", "The remaining notes are on the crystal's structure and ground state.", "The ground state's band edges weren't searched for again with spin–orbit coupling, so its gap with that may be too wide.", "In r²SCAN, a gap as narrow as this crystal's is often half the real one, or less."]}, "run_times": {"this_property": ["r²SCAN relaxation in a fixed cell, 6 runs (36 atoms, 36 k-points): from 18 s (1 step) to 94 s (4 steps) on 16 vCPUs, summing to 5.1 min.", "r²SCAN single point with band energies, 3 runs (36 atoms, 20 k-points, bands at 41 k-points): 30 to 80 s each on 16 vCPUs, summing to 2.5 min.", "Together these used 2.0 vCPU-hours."]}}